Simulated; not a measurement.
{"formula": "C4H4N6S4Zn", "space_group": "P2_12_12_1", "property": "relaxed structure and formation energy", "method": {"name": "r²SCAN+rVV10", "program": "dft", "known_error": "On molecular and organic crystals with hydrogen in our tests, none with a Hubbard U, it put 14 formation energies 0.1 eV per atom below their measured enthalpies, and made volumes 5% too small, on average. Its competing phases and elements may have used any of our builds. Put on one zero, their energies agreed within 0.13 meV per atom in nine of ten, but about one magnetic run in fifty ended in another state."}, "notes": ["The hull is built from a list of measured and predicted phases of these elements, in the same method. Most of those were relaxed by a learned potential and then loosely by DFT, which in a few left the potential's cell as it was.", "The formation energy leaves out zero-point energy, which matters with so much hydrogen, and in our tests those of compounds rich in N–H bonds lay 0.06 to 0.19 eV per atom below their measured enthalpies.", "An organic compound can lie far above the hull and still keep, since its bonds change only over high barriers.", "The groups are judged by their atoms' distances, and leave out bonds to metals.", "A label such as C1 counts that element's sites, in the structure's order.", "The formation energy is relative to hcp Zn, graphite, N₂ molecules, H₂ molecules and orthorhombic S₈.", "Our list of phases has no other structure of this formula, so none was compared.", "The gap in r²SCAN+rVV10 is typically 20 to 30% too narrow, by our tests."], "structure": {"cell": {"a": 8.119, "b": 11.028, "c": 11.093}, "sites": [["Zn", "4a", 0.115, 0.1231, 0.1412], ["C", "4a", 0.0536, 0.392, 0.1042], ["C", "4a", 0.1535, 0.0865, 0.6042], ["C", "4a", 0.1893, 0.5589, 0.2074], ["C", "4a", 0.2449, 0.8533, 0.9085], ["N", "4a", 0.0398, 0.5326, 0.2477], ["N", "4a", 0.0357, 0.9386, 0.3107], ["N", "4a", 0.0792, 0.0711, 0.7103], ["N", "4a", 0.1638, 0.9443, 0.9533], ["N", "4a", 0.2218, 0.9797, 0.0635], ["N", "4a", 0.2177, 0.3523, 0.7528], ["H", "4a", -0.0089, 0.1321, 0.7332], ["H", "4a", 0.1399, 0.0301, 0.7791], ["H", "4a", 0.0937, 0.3531, 0.7411], ["H", "4a", 0.2401, 0.6923, 0.3268], ["S", "4a", -0.0007, 0.2664, 0.0181], ["S", "4a", 0.0961, 0.198, 0.502], ["S", "4a", 0.2009, 0.7839, 0.7729], ["S", "4a", 0.2447, 0.4674, 0.0868]], "relaxed_in": "r²SCAN+rVV10", "before_relaxation": {"source": "a measured one from the Crystallography Open Database", "space_group": "P2_12_12_1", "cell": {"a": 8.268, "b": 11.152, "c": 11.23}, "sites": [["Zn", "4a", 0.12, 0.1221, 0.1434], ["C", "4a", 0.0551, 0.391, 0.1088], ["C", "4a", 0.1559, 0.0885, 0.6006], ["C", "4a", 0.1828, 0.5572, 0.2096], ["C", "4a", 0.2399, 0.8551, 0.9095], ["N", "4a", 0.0354, 0.5324, 0.247], ["N", "4a", 0.0365, 0.9368, 0.3108], ["N", "4a", 0.0811, 0.0749, 0.7061], ["N", "4a", 0.1627, 0.9448, 0.9538], ["N", "4a", 0.2228, 0.9791, 0.0633], ["N", "4a", 0.2257, 0.355, 0.7534], ["H", "4a", 0.0028, 0.1218, 0.7254], ["H", "4a", 0.1116, 0.0194, 0.7542], ["H", "4a", 0.1303, 0.3431, 0.7254], ["H", "4a", 0.2379, 0.6898, 0.3097], ["S", "4a", 0.0052, 0.265, 0.0214], ["S", "4a", 0.1038, 0.198, 0.4994], ["S", "4a", 0.1941, 0.7875, 0.774], ["S", "4a", 0.2418, 0.4648, 0.0927]]}}, "values": {"formation_energy_eV_per_atom": -0.018, "energy_above_hull_meV_per_atom": 215, "cohesive_energy_eV_per_atom": 4.38, "band_gap_eV": 3.31, "gap_is_direct": false, "least_direct_gap_eV": 3.32, "density_g_per_cm3": 2.2, "volume_Å3_per_atom": 13.07, "magnetic_order": "none", "covalent_groups_of_non_metals_per_formula_unit": {"C2H2N3S2": 2}, "dimensions_of_bonding": 3, "is_polar": false, "nearest_neighbours_Å": {"N–H": 1.01, "C–N": 1.3, "C–S": 1.73, "Zn–N": 2.0}, "neighbours": {"Zn": "2 N at 2.00 and 2.02 Å (98° apart) and 2 S at 2.29 and 2.33 Å [ZnN₂S₂ tetrahedron, angles 98 to 118°]", "C1 and C4": "1 N at 1.30 Å and 2 S at 1.73 to 1.77 Å", "C2 and C3": "2 N at 1.33 to 1.34 Å (123 to 125° apart) and 1 S at 1.74 Å", "N1 and N5": "1 C at 1.33 Å, 1 N at 1.37 Å (C–N–N 114 to 115°) and 1 Zn at 2.00 to 2.02 Å", "N2 and N4": "1 C at 1.30 Å and 1 N at 1.37 Å (C–N–N 113°)", "N3 and N6": "2 H at 1.01 to 1.02 Å (116 to 117° apart) and 1 C at 1.33 to 1.34 Å", "H1": "1 N at 1.01 Å, facing 1 S at 2.29 Å (N–H···S 163°)", "H2": "1 N at 1.02 Å, facing 1 N at 2.16 Å (N–H···N 156°)", "H3 and H4": "1 N at 1.02 Å, facing 1 S at 2.52 to 2.72 Å (N–H···S 154 to 161°)", "S1 and S3": "1 C at 1.73 to 1.74 Å and 1 Zn at 2.29 to 2.33 Å (C–S–Zn 97 to 103°)", "S2 and S4": "2 C at 1.74 to 1.77 Å (88° apart)"}, "lowest_mixture_of_other_formulas": [{"formula": "(NH4)2S5", "space_group": "P2_1/c", "share_of_atoms": 0.395, "formation_energy_eV_per_atom": -0.3, "structure_is_from": "the Materials Project"}, {"formula": "N2", "space_group": "P4_2/mnm", "share_of_atoms": 0.263, "formation_energy_eV_per_atom": -0.047, "structure_is_from": "the Materials Project"}, {"formula": "C", "share_of_atoms": 0.21}, {"formula": "ZnS", "space_group": "F-43m", "share_of_atoms": 0.105, "formation_energy_eV_per_atom": -0.973, "structure_is_from": "the Materials Project"}, {"formula": "S", "share_of_atoms": 0.026}], "energy_above_that_mixture_meV_per_atom": 215}, "measured": ["The calculation began from the structure of COD 7105318 (doi:10.1039/b919836a).", "Measured: volume 13.62 Å³/atom (293 K, diffraction)."], "notes_on_the_results": {"notes": ["DFT reaches this structure both by itself and after a learned potential has taken the relaxation's first steps. No distortion of lower symmetry was looked for, except any that an order of spins or orbitals brings, so the crystal may be unstable against one.", "Through its 2 N and 2 S, Zn shares corners with 4 C. Through their 1 N and 2 S, C1 and C4 each share corners with 1 Zn and 1 C (C–S–C 88°). Through their 2 N and 1 S, C2 and C3 each share corners with 1 Zn and 1 C (C–S–C 88°).", "No moments survive from a start with parallel spins.", "The band gap is indirect, from a point near k = (0.22, 0, 0) to a point near k = (0, 0.29, 0). At their nearest, the two edges' k-points lie 0.24 Å⁻¹ apart. The least direct gap lies at Γ. Here k is in the reciprocal axes of the conventional cell."]}, "run_times": {"relaxation_and_ground_state": ["The learned potential PET-MAD, first guess at the structure, which DFT may not use (76 atoms): 54 s on 4 vCPUs (AMD EPYC).", "r²SCAN+rVV10 single point, 3 runs (76 atoms): from 25 s (12 k-points, spin-polarised) to 28 s (54 k-points) on 16 vCPUs (AMD EPYC), summing to 81 s.", "r²SCAN+rVV10 relaxation, 2 runs (76 atoms): 28 s (8 k-points, 9 steps) and 52 s (12 k-points, 11 steps) on 16 vCPUs (AMD EPYC).", "r²SCAN+rVV10 single point with band energies, 2 runs (76 atoms, 12 k-points): 24 s (bands at 18 k-points) and 67 s (bands at 48 k-points) on 16 vCPUs (AMD EPYC).", "Together these used 71 vCPU-minutes."]}}